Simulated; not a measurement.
{"formula": "Li3Y3ZrO8", "space_group": "C222", "property": "relaxed structure and formation energy", "method": {"name": "r²SCAN", "program": "dft", "known_error": "On oxides and halides in our tests, it missed measured formation enthalpies by 0.07 eV per atom and volumes by 1% on average. Its competing phases and elements may have used any of our builds. Put on one zero, their energies agreed within 0.13 meV per atom in nine of ten, but about one magnetic run in fifty ended in another state."}, "notes": ["A learned potential took the relaxation's first steps, and DFT finished it. No distortion of lower symmetry was looked for, except any that an order of spins or orbitals brings, so the crystal may be unstable against one.", "The hull is built from a list of measured and predicted phases of these elements, in the same method. Most of those were relaxed by a learned potential and then loosely by DFT, which in a few left the potential's cell as it was.", "In our tests the cohesive energies of 22 transition metals missed by 0.4 eV per atom on average, and a compound carries its elements' errors in proportion.", "A label such as Li1 counts that element's sites, in the structure's order.", "The formation energy is relative to bcc Li, hcp Y (ferromagnetic in r²SCAN, unlike the real metal; the moments lower that metal by about 40 meV per Y atom), ω-Zr (lower in r²SCAN than its usual form) and O₂ molecules.", "Our list of phases has no other structure of this formula, so none was compared.", "The relaxed crystal is itself among the listed phases, one from the Materials Project.", "The gap in r²SCAN is typically 20 to 30% too narrow, by our tests."], "structure": {"cell": {"a": 6.171, "b": 10.579, "c": 6.069}, "sites": [["Li", "2a", 0, 0, 0], ["Li", "4k", 0.25, 0.25, 0.2413], ["Y", "2b", 0, 0.5, 0], ["Y", "4k", 0.25, 0.25, 0.7464], ["Zr", "2d", 0, 0, 0.5], ["O", "4g", 0, 0.2855, 0], ["O", "4h", 0, 0.2039, 0.5], ["O", "8l", 0.2244, 0.0308, 0.757]], "relaxed_in": "r²SCAN", "before_relaxation": {"source": "a calculated one from the Materials Project", "space_group": "C222", "cell": {"a": 6.23, "b": 10.693, "c": 6.127}, "sites": [["Li", "2a", 0, 0, 0], ["Li", "4k", 0.25, 0.25, 0.2433], ["Y", "2b", 0, 0.5, 0], ["Y", "4k", 0.25, 0.25, 0.747], ["Zr", "2d", 0, 0, 0.5], ["O", "4g", 0, 0.2859, 0], ["O", "4h", 0, 0.2045, 0.5], ["O", "8l", 0.225, 0.0312, 0.7573]]}}, "values": {"formation_energy_eV_per_atom": -3.272, "energy_above_hull_meV_per_atom": 53, "cohesive_energy_eV_per_atom": 6.31, "band_gap_eV": 4.9, "gap_is_direct": true, "least_direct_gap_eV": 4.9, "density_g_per_cm3": 4.25, "volume_Å3_per_atom": 13.21, "magnetic_order": "none", "dimensions_of_bonding": 3, "is_polar": false, "nearest_neighbours_Å": {"Li–O": 2.05, "Zr–O": 2.11, "Y–O": 2.2}, "neighbours": {"Li1": "4 O at 2.05 Å [LiO₄, with angles of 88, 95 and 162°]", "Li2": "4 O (2 at 2.16 and 2 at 2.25 Å) [LiO₄, with angles of 91, 92, 95 and 157°]", "Y1": "6 O at 2.27 Å [YO₆ octahedron, angles 82 to 99°]", "Y2": "6 O (2 at 2.20, 2 at 2.21 and 2 at 2.33 Å) [YO₆ octahedron, angles 76 to 107°]", "Zr": "6 O (4 at 2.11 and 2 at 2.16 Å) [ZrO₆ octahedron, angles 81 to 99°]", "O1": "2 Li at 2.16 Å and 3 Y (2 at 2.21 and 1 at 2.27 Å)", "O2": "1 Zr at 2.16 Å, 2 Y at 2.20 Å and 2 Li at 2.25 Å", "O3": "1 Li at 2.05 Å, 1 Zr at 2.11 Å and 2 Y at 2.27 and 2.33 Å"}, "shortest_distances_of_other_pairs_Å": {"Li–Y": 3.0, "Li–Zr": 3.03, "Li–Li": 3.39, "Y–Zr": 3.41, "Y–Y": 3.43}, "lowest_mixture_of_other_formulas": [{"formula": "Y2O3", "space_group": "Ia-3", "share_of_atoms": 0.5, "formation_energy_eV_per_atom": -3.871, "structure_is_from": "the Materials Project"}, {"formula": "Li6Zr2O7", "space_group": "C2/c", "share_of_atoms": 0.5, "formation_energy_eV_per_atom": -2.779, "structure_is_from": "the Materials Project"}], "energy_above_that_mixture_meV_per_atom": 53}, "notes_on_the_results": {"notes": ["Through its 4 O, Li1 shares edges with 2 Y and 2 Zr, and corners with 4 Y. Through its 4 O, Li2 shares edges with 4 Y, and corners with 4 Li (Li–O–Li 155 to 160°), 2 Y and 2 Zr. Through its 6 O, Y1 shares edges with 2 Li and 4 Y, and corners with 4 Li and 4 Zr. Through its 6 O, Y2 shares edges with 4 Li, 2 Y and 2 Zr, and corners with 2 Li and 4 Y (Y–O–Y 154 to 160°). Through its 6 O, Zr shares edges with 2 Li and 4 Y, and corners with 4 Li and 4 Y.", "No moments survive from a start with parallel spins.", "The band gap is direct, at Γ."]}, "run_times": {"relaxation_and_ground_state": ["The learned potential PET-MAD, first guess at the structure, which DFT may not use (15 atoms): 9 s on 4 vCPUs (AMD EPYC).", "r²SCAN single point, 2 runs (15 atoms): 9 s (48 k-points, spin-polarised) and 14 s (192 k-points) on 4 vCPUs.", "r²SCAN relaxation (15 atoms, 48 k-points, 5 steps): 18 s on 4 vCPUs (Intel Xeon Platinum 8488C).", "r²SCAN single point with band energies, 2 runs (15 atoms, 48 k-points): 9 s (bands at 4 k-points) and 12 s (bands at 58 k-points) on 4 vCPUs (Intel Xeon 6975P-C).", "Together these used 4.7 vCPU-minutes."]}}